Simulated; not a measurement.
{"formula": "Hf2ZrNiPd3As4", "space_group": "Pm", "property": "orbital make-up of the electronic states", "method": {"name": "r²SCAN, with Löwdin's projections of the states", "program": "our DFT code", "known_error": "In our tests on 61 crystals, our DFT code and VASP agreed within 0.05 eV on a centre and 1 point on a share nine times in ten, but another choice of orbitals often changes a share by 10 to 60% of itself, and typically moves a centre by 0.1 eV, or by 0.3 for an early metal's d and 0.7 for a metal's p."}, "notes": ["Our DFT code projects the states on free atoms' orbitals, made orthogonal by Löwdin's method, and our own script averages over energy, so counts and shares are approximate.", "A shell's centre is the mean energy of the middle 80% of its filled states, over all its element's atoms, and its marks are the means around their 10% and 90% points. Its count includes its share of the bonds, so a formally empty shell has one too.", "Energies are from the Fermi level, and states are counted down to −12 eV, or −17 for Hf 5d, Zr 4d, As 4s and As 4p. A shell may have gaps between its marks, so its centre is a mean and needn't be a level. Weight in a distant band can pull a mark far out, and the centre too.", "Densities of states are of both spins, and are converged to about 5%, except beside narrow peaks and in dips. Those at the Fermi level are averaged over about 0.1 eV, so beside a steep edge they take in its tail.", "The rest of the states lies in shells that aren't named, such as most elements' outer s, or in no orbital, as between the atoms. Most metals' empty p shells aren't projected on, so their neighbours' counts and shares take in part of that weight.", "These states are calculated without spin–orbit coupling, which would split Hf 5d."], "values": {"filled_shells": {"Hf 5d": {"electrons_per_atom": 3.0, "centre_eV": -3.28, "lower_mark_eV": null, "upper_mark_eV": -0.8}, "Zr 4d": {"electrons_per_atom": 3.1, "centre_eV": -2.97, "lower_mark_eV": -7.8, "upper_mark_eV": -0.7}, "Ni 3d": {"electrons_per_atom": 8.9, "centre_eV": -2.07, "lower_mark_eV": -3.8, "upper_mark_eV": -0.9}, "Pd 4d": {"electrons_per_atom": 9.2, "centre_eV": -3.79, "lower_mark_eV": -5.6, "upper_mark_eV": -1.8}, "As 4s": {"electrons_per_atom": 1.5, "centre_eV": -12.15, "lower_mark_eV": -13.0, "upper_mark_eV": -7.5}, "As 4p": {"electrons_per_atom": 3.7, "centre_eV": -4.26, "lower_mark_eV": -6.5, "upper_mark_eV": -1.3}}, "states_at_the_fermi_level_per_eV_per_atom": 0.09, "mean_states_per_eV_per_atom_in_ranges_from_the_fermi_level": {"−1.5 to 0 eV": 0.53, "−0.3 to 0 eV": 0.13, "0 to 0.3 eV": 0.17, "0 to 1.5 eV": 0.47}, "shares_at_the_fermi_level_percent": {"As 4p": 23, "Hf 5d": 23, "Zr 4d": 18, "Pd 4d": 16, "Ni 3d": 14, "As 4s": 1, "the rest": 5}, "states_at_the_fermi_level_per_eV_per_atom_of_its_element": {"Hf 5d": 0.11, "Zr 4d": 0.18, "Ni 3d": 0.14, "Pd 4d": 0.053, "As 4s": 0.003, "As 4p": 0.058}}, "structure": {"cell": {"a": 6.584, "b": 3.877, "c": 7.587, "beta": 90.27}, "sites": [["Hf", "1a", 0, 0, 0], ["Hf", "1b", 0.0766, 0.5, 0.6212], ["Zr", "1a", 0.5051, 0, 0.1304], ["Ni", "1b", 0.1685, 0.5, 0.2538], ["Pd", "1a", 0.3863, 0, 0.744], ["Pd", "1a", 0.915, 0, 0.3718], ["Pd", "1b", 0.6891, 0.5, 0.8682], ["As", "1a", 0.3024, 0, 0.4245], ["As", "1a", 0.7903, 0, 0.6818], ["As", "1b", 0.2827, 0.5, 0.9506], ["As", "1b", 0.7873, 0.5, 0.1934]], "relaxed_in": "r²SCAN", "starting_structure": "a calculated one from the Open Quantum Materials Database"}, "ground_state": {"method": "r²SCAN", "program": "our DFT code", "energy_above_hull_meV_per_atom": 16, "magnetic_order": "none"}, "notes_on_the_results": {"notes": ["Part of Hf 5d lies far down, among the s bands, which pull its lower mark down to −8.5 eV, so that isn't given as a value.", "Within 1.5 eV of the Fermi level the density of states, per eV and atom and averaged over about 0.1 eV, is highest (0.97) at −0.85 eV. Within 1.5 eV of the Fermi level it is lowest (0.086) at −0.05 eV."]}, "run_times": {"this_property": ["Our DFT code, r²SCAN single point with density of states (11 atoms, 270 k-points, 1,530-point k-mesh for the density of states): 1.8 min on 16 vCPUs (AMD EPYC)."]}}